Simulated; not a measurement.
{"formula": "C32H28N6NiO4", "space_group": "P-1", "property": "electric field gradients and quadrupole couplings", "method": {"name": "r²SCAN+rVV10", "program": "our DFT code", "known_error": "In our tests on 74 crystals, none a known magnet or with a U, 83 quadrupole couplings lay typically 10% from the measured ones, but small ones can be far off, and in four salts with nearly degenerate d orbitals Fe's Mössbauer splittings were mostly 1.6 to 3 times too large."}, "notes": ["The gradients are for atoms at rest. Vzz is the tensor's principal value of largest size. A coupling is the size of eQVzz/h, for the isotope's tabulated quadrupole moment Q (Stone, IAEA, INDC(NDS)-0833, 2021). A site's number counts its element's sites in the structure's order.", "The gradient at Ni is less sure than the known error says. In our repeats of gradients over 0.3 × 10²¹ V/m² that passed our other checks, our DFT code's and VASP's sizes differed by over a quarter at 17 of 48 sites of Ni and 12 of 44 of Ir, against 4% of all others.", "The gradients are those of the magnetic state, whose order, uneven filling of the orbitals or slight distortion can give a site a gradient or an asymmetry that the structure's symmetry forbids. Where it makes a site's atoms differ, the largest is given. An NQR line leaves out the hyperfine field of that order, which would split it.", "Our tests had no ²H, and no ¹⁴N in a molecule. Where water or a CH₃, NH₃ or NH₄ group turns, a measured coupling is an average, and can be far smaller.", "The remaining notes are on the crystal's structure and ground state.", "Without a U, the gap in r²SCAN+rVV10 of a compound with moments on an open d shell can be several times too narrow.", "r²SCAN+rVV10 can choose the wrong magnetic order, or give one to a crystal that really has none."], "caution": "Some of these results are doubtful; see the notes after them.", "structure": {"cell": {"a": 6.077, "b": 7.167, "c": 15.834, "alpha": 99.79, "beta": 99.19, "gamma": 94.06}, "sites": [["N", "2i", 0.1658, 0.2155, 0.0946], ["N", "2i", 0.1751, 0.7553, 0.0798], ["N", "2i", 0.4535, 0.4308, 0.1463], ["H", "2i", 0.0263, 0.9137, 0.5733], ["H", "2i", 0.0967, 0.6595, 0.3003], ["H", "2i", 0.1575, 0.3789, 0.5277], ["H", "2i", 0.2371, 0.234, 0.3477], ["H", "2i", 0.2003, 0.8389, 0.4507], ["H", "2i", 0.2357, 0.4212, 0.7947], ["H", "2i", 0.2684, 0.8636, 0.8812], ["H", "2i", 0.2636, 0.5634, 0.6768], ["H", "2i", 0.2708, 0.5015, 0.9085], ["H", "2i", 0.3998, 0.2865, 0.0147], ["H", "2i", 0.4134, 0.036, 0.6482], ["H", "2i", 0.4049, 0.302, 0.8657], ["H", "2i", 0.4283, 0.178, 0.4628], ["H", "2i", 0.4669, 0.9928, 0.1981], ["Ni", "1a", 0, 0, 0], ["C", "2i", 0.0018, 0.199, 0.2282], ["C", "2i", 0.0675, 0.183, 0.3154], ["C", "2i", 0.081, 0.9007, 0.6405], ["C", "2i", 0.1614, 0.2816, 0.1815], ["C", "2i", 0.2158, 0.8724, 0.8134], ["C", "2i", 0.2591, 0.6498, 0.3383], ["C", "2i", 0.298, 0.9694, 0.6823], ["C", "2i", 0.3182, 0.7513, 0.4228], ["C", "2i", 0.3204, 0.3687, 0.5653], ["C", "2i", 0.3403, 0.4197, 0.2142], ["C", "2i", 0.3425, 0.3085, 0.0763], ["C", "2i", 0.3532, 0.44, 0.8556], ["C", "2i", 0.3644, 0.9542, 0.7688], ["C", "2i", 0.3793, 0.4719, 0.6497], ["C", "2i", 0.4093, 0.5357, 0.3013], ["C", "2i", 0.4718, 0.2575, 0.5288], ["O", "2i", 0.0105, 0.1841, 0.9115], ["O", "2i", 0.267, 0.8326, 0.0262]], "relaxed_in": "r²SCAN+rVV10", "starting_structure": "a measured one from the Crystallography Open Database"}, "values": {"sites": {"N1": {"Vzz_1e21_V_per_m2": -4.78, "asymmetry": 0.6, "Vzz_axis": "at 49° to its shortest bond (to C)", "isotope": "14N", "quadrupole_coupling_size_MHz": 2.36, "highest_NQR_line_MHz": 2.13}, "N2": {"Vzz_1e21_V_per_m2": -11.9, "asymmetry": 0.25, "Vzz_axis": "at 55° to its shortest bond (to O)", "isotope": "14N", "quadrupole_coupling_size_MHz": 5.87, "highest_NQR_line_MHz": 4.76}, "N3": {"Vzz_1e21_V_per_m2": -4.89, "asymmetry": 0.18, "Vzz_axis": "at 89° to its shortest bond (to C)", "isotope": "14N", "quadrupole_coupling_size_MHz": 2.42, "highest_NQR_line_MHz": 1.92}, "H1": {"Vzz_1e21_V_per_m2": 2.92, "asymmetry": 0.06, "isotope": "2H", "quadrupole_coupling_size_MHz": 0.202, "highest_NQR_line_MHz": 0.155}, "H2": {"Vzz_1e21_V_per_m2": 2.89, "asymmetry": 0.06, "isotope": "2H", "quadrupole_coupling_size_MHz": 0.2, "highest_NQR_line_MHz": 0.153}, "H3": {"Vzz_1e21_V_per_m2": 2.88, "asymmetry": 0.06, "isotope": "2H", "quadrupole_coupling_size_MHz": 0.199, "highest_NQR_line_MHz": 0.152}, "H4": {"Vzz_1e21_V_per_m2": 2.89, "asymmetry": 0.08, "isotope": "2H", "quadrupole_coupling_size_MHz": 0.2, "highest_NQR_line_MHz": 0.154}, "H5": {"Vzz_1e21_V_per_m2": 2.94, "asymmetry": 0.05, "isotope": "2H", "quadrupole_coupling_size_MHz": 0.203, "highest_NQR_line_MHz": 0.155}, "H6": {"Vzz_1e21_V_per_m2": 2.85, "asymmetry": 0.08, "isotope": "2H", "quadrupole_coupling_size_MHz": 0.197, "highest_NQR_line_MHz": 0.151}, "H7": {"Vzz_1e21_V_per_m2": 2.84, "asymmetry": 0.05, "isotope": "2H", "quadrupole_coupling_size_MHz": 0.196, "highest_NQR_line_MHz": 0.15}, "H8": {"Vzz_1e21_V_per_m2": 2.83, "asymmetry": 0.06, "isotope": "2H", "quadrupole_coupling_size_MHz": 0.196, "highest_NQR_line_MHz": 0.15}, "H9": {"Vzz_1e21_V_per_m2": 2.75, "asymmetry": 0.07, "isotope": "2H", "quadrupole_coupling_size_MHz": 0.19, "highest_NQR_line_MHz": 0.146}, "H10": {"Vzz_1e21_V_per_m2": 2.86, "asymmetry": 0.12, "isotope": "2H", "quadrupole_coupling_size_MHz": 0.198, "highest_NQR_line_MHz": 0.154}, "H11": {"Vzz_1e21_V_per_m2": 2.87, "asymmetry": 0.06, "isotope": "2H", "quadrupole_coupling_size_MHz": 0.199, "highest_NQR_line_MHz": 0.152}, "H12": {"Vzz_1e21_V_per_m2": 2.76, "asymmetry": 0.05, "isotope": "2H", "quadrupole_coupling_size_MHz": 0.19, "highest_NQR_line_MHz": 0.145}, "H13": {"Vzz_1e21_V_per_m2": 2.91, "asymmetry": 0.06, "isotope": "2H", "quadrupole_coupling_size_MHz": 0.201, "highest_NQR_line_MHz": 0.154}, "H14": {"Vzz_1e21_V_per_m2": 2.88, "asymmetry": 0.05, "isotope": "2H", "quadrupole_coupling_size_MHz": 0.199, "highest_NQR_line_MHz": 0.152}, "Ni": {"Vzz_1e21_V_per_m2": -9.78, "asymmetry": 0.32, "isotope": "61Ni", "quadrupole_coupling_size_MHz": 38.3, "highest_NQR_line_MHz": 19.5}, "C1": {"Vzz_1e21_V_per_m2": 2.46, "asymmetry": 0.54}, "C2": {"Vzz_1e21_V_per_m2": 2.72, "asymmetry": 0.17}, "C3": {"Vzz_1e21_V_per_m2": 2.75, "asymmetry": 0.29}, "C4": {"Vzz_1e21_V_per_m2": -1.53, "asymmetry": 0.36}, "C5": {"Vzz_1e21_V_per_m2": 2.88, "asymmetry": 0.13}, "C6": {"Vzz_1e21_V_per_m2": 2.88, "asymmetry": 0.17}, "C7": {"Vzz_1e21_V_per_m2": 3.0, "asymmetry": 0.08}, "C8": {"Vzz_1e21_V_per_m2": 2.91, "asymmetry": 0.18}, "C9": {"Vzz_1e21_V_per_m2": 2.95, "asymmetry": 0.16}, "C10": {"Vzz_1e21_V_per_m2": 1.8, "asymmetry": 0.97}, "C11": {"Vzz_1e21_V_per_m2": -1.95, "asymmetry": 0.11}, "C12": {"Vzz_1e21_V_per_m2": 3.74, "asymmetry": 0.03}, "C13": {"Vzz_1e21_V_per_m2": 3.04, "asymmetry": 0.1}, "C14": {"Vzz_1e21_V_per_m2": 2.94, "asymmetry": 0.12}, "C15": {"Vzz_1e21_V_per_m2": 2.23, "asymmetry": 0.68}, "C16": {"Vzz_1e21_V_per_m2": 2.95, "asymmetry": 0.15}, "O1": {"Vzz_1e21_V_per_m2": -16.2, "asymmetry": 0.73, "isotope": "17O", "quadrupole_coupling_size_MHz": 10.0, "highest_NQR_line_MHz": 2.77}, "O2": {"Vzz_1e21_V_per_m2": -15.7, "asymmetry": 0.82, "isotope": "17O", "quadrupole_coupling_size_MHz": 9.73, "highest_NQR_line_MHz": 2.65}}}, "ground_state": {"method": "r²SCAN+rVV10", "program": "our DFT code", "energy_above_hull_meV_per_atom": 264, "magnetic_order": "ferromagnetic", "kind_of_order_is_decided_in_this_method": false}, "notes_on_the_results": {"notes": ["By Löwdin's projections, N1's p orbital along the axis of Vzz holds 1.52 electrons, and the two across it 1.24 each on average; N2's p orbital along the axis of Vzz holds 1.39 electrons, and the two across it 0.91 each on average; N3's p orbital along the axis of Vzz holds 1.45 electrons, and the two across it 1.19 each on average. These counts move charge from anions to cations, so they compare only between sites with like neighbours, and to about 0.03 electron. In our tests such counts followed large changes of a gradient, but not always those of about 10%.", "Where the asymmetry is near 1, Vzz's sign and axis say little.", "The remaining notes are on the crystal's structure and ground state.", "The magnetic order is undecided, since the lowest states are too close to rank with confidence."]}, "run_times": {"this_property": ["Our DFT code, r²SCAN+rVV10 single point with electric field gradients (71 atoms, 64 k-points, spin-polarised): 85 s on 16 vCPUs (AMD EPYC).", "Our DFT code, r²SCAN+rVV10 single point (71 atoms, 64 k-points, spin-polarised): 95 s on 16 vCPUs (AMD EPYC).", "Together these used 48 vCPU-minutes."]}}